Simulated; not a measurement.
{"formula": "Cs3DyEr2Se6", "space_group": "C2/m", "property": "band gap", "method": {"name": "HSE06, without phonons or spin–orbit coupling", "program": "our DFT code", "known_error": "In our tests on six semiconductors with 4f electrons in the core, HSE06's gap was narrower than the measured one, mostly an edge of absorption, by 0.35 eV on average and by up to 0.6."}, "notes": ["HSE06's band edges were sought on its k-mesh, at points where the ground state's bands lie at or near their edges, and where its own levels pointed to a narrower gap. So a place that symmetry doesn't fix is usually taken from those bands, and is only rough.", "Real 4f levels can lie within the gap, and absorb light below it.", "Coordinates of k are in the reciprocal axes of the conventional cell.", "The remaining notes are on the crystal's structure and ground state.", "Dy and Er are calculated as trivalent, with their 4f electrons held in the core, so those moments and levels are left out. Their PAW files are pslibrary's, regenerated with an added f projector that was set by agreement with VASP."], "values": {"band_gap_eV": 2.57, "gap_type": "indirect", "valence_top_at": "Γ", "conduction_bottom_at": "zone-boundary point k = (0, 1, 0)", "least_direct_gap_eV": 3.06, "least_direct_gap_at": "near k = (0.51, 0.3, −0.45)"}, "structure": {"cell": {"a": 7.235, "b": 12.535, "c": 8.649, "beta": 106.19}, "sites": [["Cs", "2a", 0, 0, 0], ["Cs", "4g", 0, 0.3339, 0], ["Dy", "2d", 0, 0.5, 0.5], ["Er", "4h", 0, 0.1667, 0.5], ["Se", "4i", 0.2263, 0, 0.6854], ["Se", "8j", 0.2297, 0.3323, 0.6856]], "relaxed_in": "r²SCAN+rVV10", "starting_structure": "a calculated one from the Alexandria database"}, "ground_state": {"method": "r²SCAN+rVV10", "program": "our DFT code", "energy_above_hull_meV_per_atom": 1, "band_gap_eV": 2.09, "magnetic_order_without_4f_moments": "none"}, "run_times": {"this_property": ["Our DFT code, HSE06 single point with band energies (12 atoms, 30 k-points, bands at 4 k-points): 3.6 min on 16 vCPUs (Intel Xeon)."]}}